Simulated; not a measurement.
{"formula": "La3ScO6", "space_group": "R-3", "property": "infrared spectrum", "method": {"name": "r²SCAN, from the harmonic vibrations at Γ and the Born charges", "program": "dft", "known_error": "In our tests of r²SCAN on 200 measured infrared and Raman lines of 41 crystals, half of the frequencies were within 1.6% and nine in ten within 7%, soft ones worst, but no intensity was compared with a measurement."}, "notes": ["By symmetry, the optical modes are 9Ag + 9Eg, seen in Raman spectra alone; and 10Au + 10Eu, seen in infrared spectra alone.", "Only a few kinds of bond are examined in naming a mode's motion, so it may also stretch others.", "The lines are at their harmonic, transverse frequencies. Stability away from Γ wasn't calculated. Intensities are areas, averaged over directions and for a mole of the formula as it's written. A relative one has the largest as 100, and is null where symmetry forbids the line. Brackets give the direction of the field that is absorbed. Only the main shares of the kinetic energy are given.", "The remaining notes are on the crystal's structure and ground state.", "The gap in r²SCAN is typically 20 to 30% too narrow, by our tests."], "caution": "The crystal's structure or ground state is in some doubt; see the notes after the results.", "values": {"infrared_active_lines": 20, "strongest_line_cm-1": 254, "its_intensity_km_per_mol": 2524, "total_intensity_km_per_mol": 9950, "highest_polar_longitudinal_frequency_cm-1": 582, "lines": [{"frequency_cm-1": 78, "symmetry": "Eu (⊥ c)", "relative_intensity": 0, "raman_active": false, "kinetic_energy": "La 85%"}, {"frequency_cm-1": 92, "symmetry": "Au (∥ c)", "relative_intensity": 0, "raman_active": false, "kinetic_energy": "La 87%"}, {"frequency_cm-1": 103, "symmetry": "Ag", "relative_intensity": null, "raman_active": true, "kinetic_energy": "La 98%"}, {"frequency_cm-1": 121, "symmetry": "Eg", "relative_intensity": null, "raman_active": true, "kinetic_energy": "La 98%"}, {"frequency_cm-1": 127, "symmetry": "Ag", "relative_intensity": null, "raman_active": true, "kinetic_energy": "La 99%"}, {"frequency_cm-1": 132, "symmetry": "Eu (⊥ c)", "relative_intensity": 0, "raman_active": false, "kinetic_energy": "La 81%, Sc 16%"}, {"frequency_cm-1": 150, "symmetry": "Eg", "relative_intensity": null, "raman_active": true, "kinetic_energy": "La 96%"}, {"frequency_cm-1": 150, "symmetry": "Au (∥ c)", "relative_intensity": 0, "raman_active": false, "kinetic_energy": "La 81%"}, {"frequency_cm-1": 189, "symmetry": "Ag", "relative_intensity": null, "raman_active": true, "kinetic_energy": "La 96%"}, {"frequency_cm-1": 194, "symmetry": "Au (∥ c)", "relative_intensity": 5, "raman_active": false, "kinetic_energy": "Sc 69%, O 19%"}, {"frequency_cm-1": 209, "symmetry": "Eg", "relative_intensity": null, "raman_active": true, "kinetic_energy": "La 92%"}, {"frequency_cm-1": 218, "symmetry": "Au (∥ c)", "relative_intensity": 28, "raman_active": false, "kinetic_energy": "O 73%, La 26%"}, {"frequency_cm-1": 226, "symmetry": "Eu (⊥ c)", "relative_intensity": 39, "raman_active": false, "kinetic_energy": "O 55%, Sc 27%, La 18%"}, {"frequency_cm-1": 228, "symmetry": "Eg", "relative_intensity": null, "raman_active": true, "kinetic_energy": "O 91%"}, {"frequency_cm-1": 233, "symmetry": "Eu (⊥ c)", "relative_intensity": 31, "raman_active": false, "kinetic_energy": "O 46%, Sc 39%"}, {"frequency_cm-1": 252, "symmetry": "Ag", "relative_intensity": null, "raman_active": true, "kinetic_energy": "O 99%"}, {"frequency_cm-1": 254, "symmetry": "Eu (⊥ c)", "relative_intensity": 100, "raman_active": false, "kinetic_energy": "O 84%", "motion": "stretches Sc–O"}, {"frequency_cm-1": 272, "symmetry": "Eg", "relative_intensity": null, "raman_active": true, "kinetic_energy": "O 98%"}, {"frequency_cm-1": 280, "symmetry": "Eu (⊥ c)", "relative_intensity": 4, "raman_active": false, "kinetic_energy": "O 56%, Sc 32%"}, {"frequency_cm-1": 290, "symmetry": "Au (∥ c)", "relative_intensity": 37, "raman_active": false, "kinetic_energy": "O 88%", "motion": "stretches Sc–O"}, {"frequency_cm-1": 305, "symmetry": "Au (∥ c)", "relative_intensity": 9, "raman_active": false, "kinetic_energy": "O 90%"}, {"frequency_cm-1": 306, "symmetry": "Ag", "relative_intensity": null, "raman_active": true, "kinetic_energy": "O 99%"}, {"frequency_cm-1": 315, "symmetry": "Au (∥ c)", "relative_intensity": 22, "raman_active": false, "kinetic_energy": "O 51%, Sc 46%", "motion": "stretches Sc–O"}, {"frequency_cm-1": 321, "symmetry": "Eg", "relative_intensity": null, "raman_active": true, "kinetic_energy": "O 98%"}, {"frequency_cm-1": 322, "symmetry": "Eu (⊥ c)", "relative_intensity": 35, "raman_active": false, "kinetic_energy": "O 71%, Sc 23%"}, {"frequency_cm-1": 335, "symmetry": "Ag", "relative_intensity": null, "raman_active": true, "kinetic_energy": "O 99%"}, {"frequency_cm-1": 341, "symmetry": "Au (∥ c)", "relative_intensity": 12, "raman_active": false, "kinetic_energy": "O 64%, Sc 29%"}, {"frequency_cm-1": 343, "symmetry": "Ag", "relative_intensity": null, "raman_active": true, "kinetic_energy": "O 99%"}, {"frequency_cm-1": 345, "symmetry": "Eu (⊥ c)", "relative_intensity": 58, "raman_active": false, "kinetic_energy": "O 66%, Sc 33%", "motion": "stretches Sc–O"}, {"frequency_cm-1": 367, "symmetry": "Eg", "relative_intensity": null, "raman_active": true, "kinetic_energy": "O 99%"}, {"frequency_cm-1": 381, "symmetry": "Au (∥ c)", "relative_intensity": 6, "raman_active": false, "kinetic_energy": "O 90%"}, {"frequency_cm-1": 391, "symmetry": "Eg", "relative_intensity": null, "raman_active": true, "kinetic_energy": "O 100%"}, {"frequency_cm-1": 401, "symmetry": "Eu (⊥ c)", "relative_intensity": 2, "raman_active": false, "kinetic_energy": "O 96%"}, {"frequency_cm-1": 489, "symmetry": "Au (∥ c)", "relative_intensity": 4, "raman_active": false, "kinetic_energy": "O 93%"}, {"frequency_cm-1": 510, "symmetry": "Eg", "relative_intensity": null, "raman_active": true, "kinetic_energy": "O 99%"}, {"frequency_cm-1": 522, "symmetry": "Eu (⊥ c)", "relative_intensity": 2, "raman_active": false, "kinetic_energy": "O 94%"}, {"frequency_cm-1": 546, "symmetry": "Ag", "relative_intensity": null, "raman_active": true, "kinetic_energy": "O 99%", "motion": "stretches Sc–O"}, {"frequency_cm-1": 565, "symmetry": "Ag", "relative_intensity": null, "raman_active": true, "kinetic_energy": "O 99%", "motion": "stretches Sc–O"}]}, "structure": {"cell": {"a": 10.007, "c": 11.429}, "sites": [["La", "18f", 0.0406, 0.2668, 0.2045], ["Sc", "3a", 0, 0, 0], ["Sc", "3b", 0, 0, 0.5], ["O", "18f", 0.0272, 0.1815, 0.8865], ["O", "18f", 0.0308, 0.2025, 0.4056]], "relaxed_in": "r²SCAN", "starting_structure": "a calculated one from the Materials Project"}, "ground_state": {"method": "r²SCAN", "program": "dft", "energy_above_hull_meV_per_atom": 44, "magnetic_order": "none"}, "notes_on_the_results": {"notes": ["The Born charges, as means over directions and each element's atoms, are 4.00 for La, 3.88 for Sc and −2.65 for O. A line's dipole needn't follow from the mean Born charges, since their principal values run from 2.94 to 4.44 for Sc and from −3.24 to −1.91 for O.", "The remaining notes are on the crystal's structure and ground state.", "Learned potentials relaxed some other structures of this formula and put them higher, and DFT didn't calculate them, so one may still be lower."]}, "run_times": {"this_property": ["r²SCAN DFPT Γ-point phonons, permittivity and Born charges with their ground state (20 atoms, 32 k-points, further k-points of its own for the field's response): 49 s on 16 vCPUs (AMD EPYC)."]}}